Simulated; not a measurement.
{"formula": "C2H6CsNO4S2", "space_group": "P2_1/c", "property": "relaxed structure and formation energy", "method": {"name": "r²SCAN+rVV10", "program": "dft", "known_error": "On molecular and organic crystals with hydrogen in our tests, none with a Hubbard U, it put 14 formation energies 0.1 eV per atom below their measured enthalpies, and made volumes 5% too small, on average. Its competing phases and elements may have used any of our builds. Put on one zero, their energies agreed within 0.13 meV per atom in nine of ten, but about one magnetic run in fifty ended in another state."}, "notes": ["The hull is built from a list of measured and predicted phases of these elements, in the same method. Most of those were relaxed by a learned potential and then loosely by DFT, which in a few left the potential's cell as it was.", "The formation energy leaves out zero-point energy, which matters with so much hydrogen.", "An organic compound can lie far above the hull and still keep, since its bonds change only over high barriers.", "The groups are judged by their atoms' distances, and leave out bonds to metals.", "A label such as C1 counts that element's sites, in the structure's order.", "The formation energy is relative to bcc Cs, graphite, O₂ molecules, N₂ molecules, H₂ molecules and orthorhombic S₈.", "Our list of phases has no other structure of this formula, so none was compared.", "The gap in r²SCAN+rVV10 is typically 20 to 30% too narrow, by our tests."], "structure": {"cell": {"a": 8.23, "b": 10.515, "c": 10.56, "beta": 118.25}, "sites": [["Cs", "4e", 0.2171, 0.0188, 0.4122], ["C", "4e", 0.1005, 0.674, 0.4354], ["C", "4e", 0.4652, 0.1221, 0.133], ["O", "4e", 0.0066, 0.6459, 0.6364], ["O", "4e", 0.1186, 0.6442, 0.108], ["O", "4e", 0.3246, 0.1737, 0.6813], ["O", "4e", 0.492, 0.6853, 0.1147], ["N", "4e", 0.3388, 0.6707, 0.722], ["H", "4e", 0.0315, 0.2157, 0.1407], ["H", "4e", 0.0979, 0.5705, 0.4284], ["H", "4e", 0.2121, 0.7127, 0.4192], ["H", "4e", 0.3411, 0.0687, 0.1109], ["H", "4e", 0.4137, 0.5611, 0.315], ["H", "4e", 0.4529, 0.1652, 0.0349], ["S", "4e", 0.1371, 0.7178, 0.6087], ["S", "4e", 0.5142, 0.7457, 0.2468]], "relaxed_in": "r²SCAN+rVV10", "before_relaxation": {"source": "a measured one from the Crystallography Open Database", "space_group": "P2_1/c", "cell": {"a": 8.432, "b": 10.444, "c": 10.623, "beta": 117.14}, "sites": [["Cs", "4e", 0.2216, 0.0257, 0.4143], ["C", "4e", 0.0993, 0.6713, 0.4433], ["C", "4e", 0.4872, 0.1141, 0.1391], ["O", "4e", 0.0125, 0.6482, 0.6464], ["O", "4e", 0.1152, 0.642, 0.108], ["O", "4e", 0.3438, 0.1817, 0.6818], ["O", "4e", 0.4802, 0.6808, 0.1148], ["N", "4e", 0.3314, 0.6746, 0.7228], ["H", "4e", 0.0172, 0.2026, 0.1271], ["H", "4e", 0.1018, 0.5777, 0.4393], ["H", "4e", 0.1928, 0.7069, 0.423], ["H", "4e", 0.3837, 0.0603, 0.1208], ["H", "4e", 0.4041, 0.5623, 0.3175], ["H", "4e", 0.4744, 0.1501, 0.0497], ["S", "4e", 0.1361, 0.7197, 0.6133], ["S", "4e", 0.4994, 0.7395, 0.2454]]}}, "values": {"formation_energy_eV_per_atom": -0.737, "energy_above_hull_meV_per_atom": 210, "cohesive_energy_eV_per_atom": 4.02, "band_gap_eV": 6.31, "gap_is_direct": true, "least_direct_gap_eV": 6.31, "density_g_per_cm3": 2.52, "volume_Å3_per_atom": 12.58, "magnetic_order": "none", "covalent_groups_of_non_metals_per_formula_unit": {"C2H6NO4S2": 1}, "dimensions_of_bonding": 3, "is_polar": false, "nearest_neighbours_Å": {"C–H": 1.09, "O–S": 1.45, "N–S": 1.6, "Cs–O": 2.98}, "neighbours": {"Cs": "6 O at 2.98 to 3.12 Å, 1 N at 3.30 Å and 2 C at 3.73 and 3.79 Å [1 more O at 3.90 Å]", "C1": "3 H at 1.09 Å, 1 S at 1.77 Å and 2 Cs at 3.73 and 3.79 Å", "C2": "3 H at 1.09 Å and 1 S at 1.77 Å", "O1 and O3": "1 S at 1.45 Å and 1 Cs at 3.02 to 3.12 Å", "O2 and O4": "1 S at 1.46 Å and 2 Cs at 2.98 to 3.12 Å", "N": "2 S at 1.60 Å (119° apart) and 1 Cs at 3.30 Å", "H1, H2, H3, H4, H5 and H6": "1 C at 1.09 Å", "S1 and S2": "2 O at 1.45 to 1.46 Å, 1 N at 1.60 Å and 1 C at 1.77 Å"}, "shortest_distances_of_other_pairs_Å": {"Cs–S": 3.86}, "lowest_mixture_of_other_formulas": [{"formula": "(NH4)2SO4", "space_group": "Pna2_1", "share_of_atoms": 0.469, "formation_energy_eV_per_atom": -0.92, "structure_is_from": "the Materials Project"}, {"formula": "H2O", "space_group": "R-3", "share_of_atoms": 0.188, "formation_energy_eV_per_atom": -1.067, "structure_is_from": "the Materials Project"}, {"formula": "C", "share_of_atoms": 0.125}, {"formula": "Cs2S5", "space_group": "P2_12_12_1", "share_of_atoms": 0.109, "formation_energy_eV_per_atom": -0.779, "structure_is_from": "the Materials Project"}, {"formula": "Cs2SO4", "space_group": "Pnma", "share_of_atoms": 0.109, "formation_energy_eV_per_atom": -2.108, "structure_is_from": "the Materials Project"}], "energy_above_that_mixture_meV_per_atom": 210}, "measured": ["Measured at an unlisted temperature: a = 8.432 Å, b = 10.444 Å, c = 10.623 Å and β = 117.14° (Moers et al., Zeitschrift für anorganische und allgemeine Chemie 629, 83, 2003; COD 1541794). The relaxed volume is 3.3% smaller. In the measured cell, the relaxed fractional coordinates put every atom but H within 0.19 Å of its measured place, and every H within 0.34 Å. A measured place of H is often rough, above all where it was found with X-rays, which hardly see H and put it too near the atom that it is bonded to.", "Measured: volume 13.01 Å³/atom (diffraction)."], "notes_on_the_results": {"notes": ["DFT reaches this structure both by itself and after a learned potential has taken the relaxation's first steps. No distortion of lower symmetry was looked for, except any that an order of spins or orbitals brings, so the crystal may be unstable against one.", "Through its 2 O and 1 N, each S shares a corner with 1 S (S–N–S 119°). That count leaves out Cs and C.", "The relaxed crystal is itself among the listed phases, one from the Materials Project, and the Materials Project or the COD lists a sample in its space group.", "No moments survive from a start with parallel spins.", "The band gap is direct, at Γ."]}, "run_times": {"relaxation_and_ground_state": ["The learned potential PET-MAD, first guess at the structure, which DFT may not use (64 atoms): 31 s on 4 vCPUs (AMD EPYC).", "r²SCAN+rVV10 single point, 3 runs (64 atoms): from 24 s (48 k-points) to 25 s (16 k-points, spin-polarised) on 16 vCPUs (AMD EPYC), summing to 74 s.", "r²SCAN+rVV10 relaxation, 3 runs (64 atoms): from 15 s (16 k-points, 2 steps) to 41 s (16 k-points, 11 steps) on 16 vCPUs (AMD EPYC), summing to 77 s.", "r²SCAN+rVV10 single point with band energies, 2 runs (64 atoms, 16 k-points): 14 s (bands at 5 k-points) and 36 s (bands at 62 k-points) on 16 vCPUs (AMD EPYC).", "Together these used 56 vCPU-minutes."]}}